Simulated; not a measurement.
{"formula": "TbCo2Si2", "space_group": "I4/mmm", "property": "surface energy and work function", "of": {"face": "(1 0 3)", "termination": "Co, with Si at 0.35 Å beneath it as cut"}, "method": {"name": "r²SCAN on a slab", "program": "our DFT code", "known_error": "In our r²SCAN tests, work functions were 0.2 eV too low on average and up to 0.7 (37 faces of 16 crystals), and five elements' mean surface energies within 21% of measurement; compounds' are untested."}, "notes": ["The slab has no spin, so any moment that Co would take up at the face is left out.", "The surface stress is rough: in our test on one face of a metal, it went from 0.8 to 1.9 N/m with the mesh and the thickness.", "The slab is bare and stoichiometric. A learned potential (PET-OMat) chose its cut and starting positions, from which r²SCAN relaxed it. A reconstruction may have been missed, and no other thickness was tried.", "The remaining notes are on the crystal's structure and ground state.", "Tb is calculated as trivalent, with its 4f electrons held in the core, so their moment and levels are left out. Its PAW file is pslibrary's, regenerated with an added f projector that was set by agreement with VASP."], "values": {"surface_energy_J_per_m2": 1.93, "work_function_eV": 4.12, "tensile_surface_stress_averaged_over_directions_N_per_m": -0.2, "outer_atoms_move_out_from_slab_middle_A": {"Co": -0.28}}, "structure": {"cell": {"a": 3.855, "c": 9.74}, "sites": [["Tb", "2a", 0, 0, 0], ["Co", "4d", 0, 0.5, 0.25], ["Si", "4e", 0, 0, 0.3701]], "relaxed_in": "r²SCAN", "starting_structure": "a measured one from the Crystallography Open Database", "slab": {"atoms": 30, "thickness_A": 14.9, "surface_cell": {"a": 3.85, "b": 7.8, "gamma": 104.3}}}, "ground_state": {"method": "r²SCAN", "program": "our DFT code", "energy_above_hull_meV_per_atom": 0, "magnetic_order_without_4f_moments": "none"}, "notes_on_the_results": {"notes": ["The cut breaks 20.6 Tb–Co (3.11 Å), 13.7 Tb–Si (3.01 Å), 6.9 Co–Co (2.73 Å), 6.9 Co–Si (2.25 Å) and 3.4 Si–Si (2.53 Å) bonds per nm², for the two new faces together."]}, "run_times": {"this_property": ["The learned potential PET-OMat, first guess at the structure, which DFT may not use (5 atoms): 7 s on 4 vCPUs (Intel Xeon).", "The learned potential PET-OMat, screening and relaxations of candidate slabs, 3 runs (at most 112 atoms): from 32 s (1 face) to 2.2 min (13 faces) on 16 vCPUs (AMD EPYC), summing to 3.5 min.", "Our DFT code, r²SCAN relaxation in a fixed cell, 5 runs (cell with vacuum): from 20 s (15 atoms, 100 k-points, 5 steps) to 68 s (40 atoms, 40 k-points, 6 steps) on 16 vCPUs (AMD EPYC), summing to 3.4 min.", "Our DFT code, r²SCAN single point, 4 runs: from 34 s (5 atoms, 3,150 k-points) to 60 s (5 atoms, 2,835 k-points) on 4 vCPUs (AMD EPYC), summing to 3.0 min.", "Our DFT code, r²SCAN single point, 6 runs: from 25 s (10 atoms, 1,710 k-points) to 78 s (40 atoms, 90 k-points, cell with vacuum) on 16 vCPUs, summing to 4.7 min.", "Together these used 3.3 vCPU-hours.", "These runs were for 5 cuts of its faces together."]}}